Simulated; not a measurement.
{"formula": "Y6P2TeS3", "space_group": "C2/m", "property": "plasma frequency and Fermi velocity", "method": {"name": "r²SCAN", "program": "The DFT code and BoltzTraP2 26.3.1", "known_error": "In our tests on 28 metals, its plasma frequencies missed the measured ones by 13% in the median and were mostly too high, most of all in the magnets Fe and FeSn, at 1.7 and 2.6 times the measured."}, "notes": ["BoltzTraP2 interpolated the bands from 4483 irreducible k-points. The sums over the Fermi surface are at 300 K, without spin–orbit coupling. The plasma frequency is Drude's, unscreened. All electrons are taken to have one mean free path λ, which isn't calculated. Correlations that make electrons heavier are left out."], "values": {"plasma_frequency_eV": 3.25, "rms_fermi_velocity_1e5_m_per_s": 5.41, "resistivity_times_mean_free_path_1e-16_ohm_m2": 26.8, "lowest_plasma_frequency_eV": 2.51, "highest_plasma_frequency_eV": 3.88, "resistivity_times_mean_free_path_along_best_axis_1e-16_ohm_m2": 19.7, "resistivity_times_mean_free_path_along_worst_axis_1e-16_ohm_m2": 40.6}, "structure": {"cell": {"a": 17.492, "b": 4.017, "c": 8.091, "beta": 102.58}, "sites": [["Y", "4i", 0.1697, 0, 0.5777], ["Y", "4i", 0.1769, 0, 0.1038], ["Y", "4i", 0.4947, 0, 0.7198], ["P", "4i", 0.3325, 0, 0.6647], ["Te", "2a", 0, 0, 0], ["S", "2c", 0, 0, 0.5], ["S", "4i", 0.3373, 0, 0.165]], "relaxed_in": "r²SCAN", "starting_structure": "a calculated one from the Alexandria database"}, "ground_state": {"method": "r²SCAN", "program": "dft", "energy_above_hull_meV_per_atom": 49, "magnetic_order": "none"}, "notes_on_the_results": {"notes": ["The plasma frequency is 3.88 eV along b, 3.23 at 17° from a and 2.51 at 17° from the normal to the ab plane, with a root mean square of 3.25. On their own k-mesh, these sums have 0.32 states per eV and atom at the Fermi level.", "The resistivity times λ is 19.7 × 10⁻¹⁶ Ω m² along b, 27.5 at 19° from a and 40.6 at 19° from the normal to the ab plane, with a harmonic mean of 26.8."]}, "run_times": {"this_property": ["r²SCAN single point with band energies, 11 runs (12 atoms, 160 k-points): from 7 s (bands at 82 k-points) to 45 s (bands at 1,495 k-points) on 16 vCPUs (AMD EPYC), summing to 5.2 min.", "BoltzTraP2, band interpolation and Boltzmann transport, 4 runs (12 atoms, 5 bands): from 3 s (82 irreducible k-points) to 15 s (1,602 irreducible k-points) on 4 vCPUs (AMD EPYC), summing to 27 s.", "BoltzTraP2, band interpolation and Boltzmann transport (12 atoms, 5 bands, 4,483 irreducible k-points): 50 s on 32 vCPUs (AMD EPYC).", "Together these used 1.9 vCPU-hours."]}}